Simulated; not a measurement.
{"formula": "Ca2LaNi", "space_group": "Cmcm", "property": "electric field gradients and quadrupole couplings", "method": {"name": "r²SCAN", "program": "our DFT code", "known_error": "In our tests on 74 crystals, none a known magnet or with a U, 83 quadrupole couplings lay typically 10% from the measured ones, but small ones can be far off, and in four salts with nearly degenerate d orbitals Fe's Mössbauer splittings were mostly 1.6 to 3 times too large."}, "notes": ["The gradients are for atoms at rest. Vzz is the tensor's principal value of largest size. A coupling is the size of eQVzz/h, for the isotope's tabulated quadrupole moment Q (Stone, IAEA, INDC(NDS)-0833, 2021).", "The gradient at Ni is less sure than the known error says. In our repeats of gradients over 0.3 × 10²¹ V/m² that passed our other checks, our DFT code's and VASP's sizes differed by over a quarter at 17 of 48 sites of Ni and 12 of 44 of Ir, against 4% of all others.", "The gradients are those of the magnetic state, whose order, uneven filling of the orbitals or slight distortion can give a site a gradient or an asymmetry that the structure's symmetry forbids. Where it makes a site's atoms differ, the largest is given. An NQR line leaves out the hyperfine field of that order, which would split it."], "caution": "Some of these results are doubtful; see the notes after them.", "values": {"sites": {"Ca": {"Vzz_1e21_V_per_m2": -0.9, "asymmetry": 0.19, "isotope": "43Ca", "quadrupole_coupling_size_MHz": 0.891, "highest_NQR_line_MHz": 0.19}, "La": {"Vzz_1e21_V_per_m2": 3.93, "asymmetry": 0.96, "Vzz_axis": "along a", "isotope": "139La", "quadrupole_coupling_size_MHz": 19.6, "highest_NQR_line_MHz": 3.78}, "Ni": {"Vzz_1e21_V_per_m2": -9.18, "asymmetry": 0.39, "isotope": "61Ni", "quadrupole_coupling_size_MHz": 36.0, "highest_NQR_line_MHz": 18.4}}}, "structure": {"cell": {"a": 3.824, "b": 12.923, "c": 10.165}, "sites": [["Ca", "8f", 0, 0.1442, 0.0733], ["La", "4c", 0, 0.4042, 0.25], ["Ni", "4c", 0, 0.7652, 0.25]], "relaxed_in": "r²SCAN", "starting_structure": "a calculated one from the Alexandria database"}, "ground_state": {"method": "r²SCAN", "program": "our DFT code", "energy_above_hull_meV_per_atom": 53, "magnetic_order": "ferromagnetic", "kind_of_order_is_decided_in_this_method": false}, "notes_on_the_results": {"notes": ["At Ca and Ni, a coarser mesh of k-points may change the gradient by up to a quarter, or by 0.04 × 10²¹ V/m² where it is small.", "Where the asymmetry is near 1, Vzz's sign and axis say little.", "The remaining notes are on the crystal's structure and ground state.", "The magnetic order is undecided, since a rougher run with opposed spins, which are slight within the atomic spheres, ended near or below parallel spins and wasn't followed up. DFT often gives a metal weak moments that the real one lacks, so this one's may not be real."]}, "run_times": {"this_property": ["Our DFT code, r²SCAN single point with electric field gradients, 2 runs (8 atoms, spin-polarised): 61 s (800 k-points) and 95 s (1,536 k-points) on 16 vCPUs (AMD EPYC)."]}}